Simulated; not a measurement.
{"formula": "KCu2NbS4", "space_group": "Ama2", "property": "Raman spectrum", "method": {"name": "harmonic modes at Γ, from force constants, Born charges and Raman tensors by perturbation theory in r²SCAN, with Placzek's formula for a powder's areas at 532 nm and 300 K, off resonance", "program": "The DFT code, with our own scripts for the modes, their symmetries and their areas", "known_error": "In our tests on 40 insulators, half of 110 measured Raman lines were met within 1.4%, and nine in ten within 7%; the line of largest area was the one that is measured strongest in 8 of 10 crystals (whose spectra we took from memory), and no efficiency was set against a measured one."}, "notes": ["Strongest means of largest area. Widths aren't calculated, and a narrow line may stand taller.", "Only a few kinds of bond are examined in naming a mode's motion, so it may also stretch others.", "Copper's filled 3d levels lie too high in r²SCAN, which often makes the gap far too narrow, so the electrons' response may be several times too large.", "Stability away from Γ wasn't calculated.", "The remaining notes are on the crystal's structure and ground state.", "r²SCAN puts Cu's and Ag's filled d levels too high, so such a compound's gap is typically 0.6 to 1.1 eV too narrow, and can close."], "caution": "Some of these results are doubtful; see the notes after them.", "structure": {"cell": {"a": 7.448, "b": 18.413, "c": 5.502}, "sites": [["K", "4b", 0.25, 0.1787, 0], ["Cu", "4a", 0, 0, 0.272], ["Cu", "4b", 0.25, 0.3957, 0.2525], ["Nb", "4b", 0.25, 0.3887, 0.7524], ["S", "4b", 0.25, 0.2917, 0.4938], ["S", "4b", 0.25, 0.494, 0.5174], ["S", "8c", -0.0007, 0.1053, 0.4992]], "relaxed_in": "r²SCAN", "starting_structure": "a calculated one from the Materials Project"}, "values": {"lines_allowed_by_symmetry": 45, "strongest_line_cm-1": 408, "strongest_line_percent_of_area": 20, "strongest_line_efficiency_1e-9_per_cm_per_sr": 740, "total_efficiency_1e-9_per_cm_per_sr": 3600, "lines": [{"frequency_cm-1": 41, "symmetry": "B1", "area_percent_of_strongest": null, "kinetic_energy_and_motion": "K 44%, S 35%, Cu 18%"}, {"frequency_cm-1": 51, "symmetry": "A2", "area_percent_of_strongest": 32, "kinetic_energy_and_motion": "K 92%"}, {"frequency_cm-1": 54, "symmetry": "B1", "area_percent_of_strongest": 2, "kinetic_energy_and_motion": "K 45%, Cu 32%, S 23%"}, {"frequency_cm-1": 57, "symmetry": "A1", "area_percent_of_strongest": 3, "kinetic_energy_and_motion": "K 89%"}, {"frequency_cm-1": 58, "symmetry": "B2", "area_percent_of_strongest": 2, "kinetic_energy_and_motion": "K 68%"}, {"frequency_cm-1": 60, "symmetry": "B2", "area_percent_of_strongest": 7, "kinetic_energy_and_motion": "K 31%, S 26%, Nb 23%"}, {"frequency_cm-1": 63, "symmetry": "A2", "area_percent_of_strongest": 25, "kinetic_energy_and_motion": "S 51%, Cu 32%"}, {"frequency_cm-1": 73, "symmetry": "A1", "area_percent_of_strongest": 3, "kinetic_energy_and_motion": "K 68%, Cu 21%"}, {"frequency_cm-1": 81, "symmetry": "B2", "area_percent_of_strongest": 4, "kinetic_energy_and_motion": "K 90%"}, {"frequency_cm-1": 87, "symmetry": "A1", "area_percent_of_strongest": 16, "kinetic_energy_and_motion": "Cu 53%, K 30%"}, {"frequency_cm-1": 91, "symmetry": "A2", "area_percent_of_strongest": 4, "kinetic_energy_and_motion": "Cu 63%, S 28%"}, {"frequency_cm-1": 93, "symmetry": "A2", "area_percent_of_strongest": "<1", "kinetic_energy_and_motion": "Cu 54%, S 42%"}, {"frequency_cm-1": 95, "symmetry": "B2", "area_percent_of_strongest": "<1", "kinetic_energy_and_motion": "Cu 82%, S 17%"}, {"frequency_cm-1": 95, "symmetry": "B1", "area_percent_of_strongest": 3, "kinetic_energy_and_motion": "Cu 65%, S 29%"}, {"frequency_cm-1": 108, "symmetry": "A1", "area_percent_of_strongest": 21, "kinetic_energy_and_motion": "Cu 56%, S 25%, Nb 17%"}, {"frequency_cm-1": 126, "symmetry": "B1", "area_percent_of_strongest": 5, "kinetic_energy_and_motion": "S 67%, Cu 24%"}, {"frequency_cm-1": 132, "symmetry": "B2", "area_percent_of_strongest": 10, "kinetic_energy_and_motion": "Cu 71%, Nb 22%"}, {"frequency_cm-1": 149, "symmetry": "A1", "area_percent_of_strongest": 13, "kinetic_energy_and_motion": "Nb 52%, Cu 29%, S 18%"}, {"frequency_cm-1": 150, "symmetry": "A2", "area_percent_of_strongest": 7, "kinetic_energy_and_motion": "S 45%, Nb 43%"}, {"frequency_cm-1": 176, "symmetry": "B1", "area_percent_of_strongest": 11, "kinetic_energy_and_motion": "Cu 50%, S 25%, Nb 25%"}, {"frequency_cm-1": 188, "symmetry": "B2", "area_percent_of_strongest": 7, "kinetic_energy_and_motion": "Cu 61%, S 20%, Nb 19%"}, {"frequency_cm-1": 196, "symmetry": "B2", "area_percent_of_strongest": "<1", "kinetic_energy_and_motion": "Cu 66%, S 27%"}, {"frequency_cm-1": 197, "symmetry": "B1", "area_percent_of_strongest": 2, "kinetic_energy_and_motion": "S 61%, Cu 39%; stretches Cu–S"}, {"frequency_cm-1": 198, "symmetry": "A2", "area_percent_of_strongest": 25, "kinetic_energy_and_motion": "S 80%, Cu 19%; stretches Cu–S"}, {"frequency_cm-1": 199, "symmetry": "A1", "area_percent_of_strongest": 4, "kinetic_energy_and_motion": "Cu 66%, S 23%"}, {"frequency_cm-1": 217, "symmetry": "A1", "area_percent_of_strongest": 18, "kinetic_energy_and_motion": "S 82%"}, {"frequency_cm-1": 218, "symmetry": "B2", "area_percent_of_strongest": "<1", "kinetic_energy_and_motion": "S 73%, Cu 21%; stretches Cu–S"}, {"frequency_cm-1": 225, "symmetry": "A1", "area_percent_of_strongest": 24, "kinetic_energy_and_motion": "S 84%; stretches Cu–S"}, {"frequency_cm-1": 226, "symmetry": "B2", "area_percent_of_strongest": 6, "kinetic_energy_and_motion": "S 74%; stretches Cu–S"}, {"frequency_cm-1": 238, "symmetry": "B1", "area_percent_of_strongest": "<1", "kinetic_energy_and_motion": "S 81%, Cu 18%; stretches Cu–S"}, {"frequency_cm-1": 248, "symmetry": "A2", "area_percent_of_strongest": 2, "kinetic_energy_and_motion": "S 83%, Cu 16%; stretches Cu–S"}, {"frequency_cm-1": 259, "symmetry": "B1", "area_percent_of_strongest": 1, "kinetic_energy_and_motion": "S 79%, Cu 19%; stretches Cu–S"}, {"frequency_cm-1": 259, "symmetry": "A1", "area_percent_of_strongest": 3, "kinetic_energy_and_motion": "S 81%; stretches Cu–S"}, {"frequency_cm-1": 267, "symmetry": "B2", "area_percent_of_strongest": "<1", "kinetic_energy_and_motion": "S 88%; stretches Cu–S"}, {"frequency_cm-1": 272, "symmetry": "B2", "area_percent_of_strongest": "<1", "kinetic_energy_and_motion": "S 90%; stretches Cu–S"}, {"frequency_cm-1": 283, "symmetry": "A2", "area_percent_of_strongest": 20, "kinetic_energy_and_motion": "S 97%; stretches Cu–S"}, {"frequency_cm-1": 285, "symmetry": "A1", "area_percent_of_strongest": 38, "kinetic_energy_and_motion": "S 99%; stretches Cu–S"}, {"frequency_cm-1": 408, "symmetry": "A1", "area_percent_of_strongest": 100, "kinetic_energy_and_motion": "S 88%; stretches Nb–S"}, {"frequency_cm-1": 409, "symmetry": "B2", "area_percent_of_strongest": 5, "kinetic_energy_and_motion": "S 89%; stretches Nb–S"}, {"frequency_cm-1": 424, "symmetry": "B2", "area_percent_of_strongest": 11, "kinetic_energy_and_motion": "S 77%, Nb 21%; stretches Nb–S"}, {"frequency_cm-1": 424, "symmetry": "A1", "area_percent_of_strongest": 35, "kinetic_energy_and_motion": "S 77%, Nb 21%; stretches Nb–S"}, {"frequency_cm-1": 430, "symmetry": "B1", "area_percent_of_strongest": 10, "kinetic_energy_and_motion": "S 67%, Nb 31%; stretches Nb–S"}, {"frequency_cm-1": 431, "symmetry": "A2", "area_percent_of_strongest": "<1", "kinetic_energy_and_motion": "S 67%, Nb 32%; stretches Nb–S"}, {"frequency_cm-1": 445, "symmetry": "A1", "area_percent_of_strongest": 5, "kinetic_energy_and_motion": "S 66%, Nb 33%; stretches Nb–S"}, {"frequency_cm-1": 445, "symmetry": "B2", "area_percent_of_strongest": 2, "kinetic_energy_and_motion": "S 63%, Nb 35%; stretches Nb–S"}], "optical_modes_by_where_symmetry_allows_them": {"Raman": "9A2", "Raman and infrared": "13A1 + 9B1 + 14B2"}, "mean_electronic_permittivity": 5.01}, "ground_state": {"method": "r²SCAN", "program": "dft", "energy_above_hull_meV_per_atom": 0, "magnetic_order": "none"}, "notes_on_the_results": {"notes": ["Its lines under 50 cm⁻¹ aren't counted among the strongest, in the shares or in the efficiencies. They lie close to the laser's own line, and their areas go nearly as the inverse square of an unsure frequency. As calculated, and in percent of the strongest line above 50 cm⁻¹, the area is under 1 at 41 cm⁻¹.", "In the vibration at 408 cm⁻¹, with the largest move of an atom taken as 0.1 Å, the first-order changes of length include +0.02 to +0.12 Å for Nb–S (2.28 to 2.33 Å long, and changing most at 2.33), 0.00 to +0.03 Å for Cu–S (2.31 to 2.33 Å long, and changing most at 2.32) and −0.08 to 0.00 Å for K–S (3.40 to 3.76 Å long, and changing most at 3.40).", "For the three strongest lines above 50 cm⁻¹, the sites with at least 15% of the kinetic energy are: S2 (69%) in the A1 line at 408 cm⁻¹; S3 (50%) and S2 (44%) in the A1 line at 285 cm⁻¹; S3 (69%) and Nb (21%) in the A1 line at 424 cm⁻¹. An element's sites are numbered in the structure's order.", "With a least direct gap of only 1.98 eV in r²SCAN, the Raman strengths are rough, and in our test a gap of 1.2 eV gave ZnO the wrong strongest line. They grow fast as a gap narrows, so any error in the gap shows in them, and a laser of 2.33 eV that is near the real gap, or above it, gives other strengths, by resonance.", "Polar modes are given at their transverse frequencies, with only the Raman area that is scattered within about 15 cm⁻¹ of those. Their longitudinal and oblique waves scatter at other frequencies, up to 459 cm⁻¹, and are left out of the lines, the total and the shares."]}, "run_times": {"this_property": ["r²SCAN DFPT Γ-point phonons, permittivity and Born charges with their ground state (16 atoms, 48 k-points, further k-points of its own for the field's response): 4.5 min on 4 vCPUs (Intel Xeon Platinum 8488C).", "r²SCAN DFPT Γ-point phonons with their ground state (16 atoms, 162 k-points): 7 s on one H100 GPU.", "r²SCAN DFPT Raman tensors and χ⁽²⁾ with their ground state (16 atoms, 48 k-points, 180-point k-mesh for the density and further k-points of its own for the field's response): 4.2 min on 16 vCPUs (Intel Xeon).", "Together these used 85 vCPU-minutes and 7 s of an H100."]}}